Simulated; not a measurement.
{"material": "amorphous Ge₂₈As₁₅Se₅₇", "family": "infrared chalcogenide glasses", "design": {"base": "Se", "second": "As", "second_percent": 15, "third": "Ge", "third_percent": 28, "fourth": null, "fourth_percent": 0}, "nominal_atomic_percent": {"As": 15.0, "Ge": 28.0, "Se": 57.0}, "method": "One cell of this glass, which learned potentials quenched from the melt and DFT then relaxed. One cell's values scatter about the glass's. The melts were cooled under a load, which was chosen to bring six trial glasses near their measured densities. So fast a quench leaves more disorder than a real glass has, and the composition may really crystallise or unmix. VASP then calculated the cells in r²SCAN+rVV10 at one k-point, without spin. A cell counts as relaxed if no force is over 0.15 eV/Å. A learned potential proposes how the ions follow a strain or a field, and directions in which it slides are pinned. That can leave one cell's modulus a fifth too high. The moduli are Voigt's averages, an upper bound. Neighbours are counted within 0.4 Å of the sum of their covalent radii but not across four-membered rings, and their means are over the atoms. The mean bond length averages each kind of bond's median. The formation energy is from the elements' crystals and molecules, whose runs had their own cutoff and k-meshes, with no correction. The electrons' responses are plain r²SCAN's. The spectrum is of independent electrons on a finer mesh, with the empty bands raised by HSE06's shift. Tauc's line is fitted where α is 100,000 to 400,000 per cm. The index is at 1550 nm, from that spectrum alone. The index leaves out the defects' absorption, below the Tauc gap or under 0.25 eV in r²SCAN. A nearly gapless cell's index can be a fifth from the others'.", "check_against_measurements": {"summary": "Against measurements on chalcogenide films and glasses, this method's mean error, and its root-mean-square error in a change, were: density 3% low and 4% (32 cases, and 1 with no value); Young's modulus 14% low and 20% (32 cases); index 7% high and 11% (18 cases); dielectric constant κ 4% high and 24% (8 cases, and 2 with no value); Tauc gap 22% low and 29% (27 cases). Over amorphous materials of all sorts, they were 1% high and 2% for 50 bond lengths, and 1% high and 13% for 53 coordination numbers. Between like materials the Tauc gap did no better than predicting no change. There were too few cases to judge dielectric constant κ. No formation energy or thermal conductivity was compared.", "properties": {"density": {"bar": "met", "least_change_taken_as_resolved": "10%"}, "Young's modulus": {"bar": "missed, with an error in a change of 20%, against a bar of 13% and 44% for predicting no change", "least_change_taken_as_resolved": "22%"}, "refractive index": {"bar": "missed, with an error in a change of 11%, against a bar of 3.5% and 22% for predicting no change", "least_change_taken_as_resolved": "13%"}, "mean bond length": {"bar": "missed, with an error in a change of 2.7% among films, against a bar of 2% and 22% for predicting no change", "least_change_taken_as_resolved": "4%"}, "mean coordination number": {"bar": "missed, with an error in a change of 13% (15% among films), against a bar of 10% and 69% for predicting no change", "least_change_taken_as_resolved": "17%"}}, "failed": {"Tauc gap, between like materials": "an error in a change of 29%, against a bar of 9% and 24% for predicting no change"}}, "atoms_in_the_cell": {"As": 14, "Ge": 27, "Se": 55}, "density_g_per_cm3": 4.298, "youngs_modulus_gpa": 20.493, "mean_coordination": 2.688, "mean_bond_length_angstrom": 2.415, "formation_energy_ev_per_atom": -0.126, "static_dielectric_constant": 10.79, "refractive_index": 2.837, "tauc_gap_ev": 1.242, "bulk_modulus_gpa": 14.284, "shear_modulus_gpa": 8.127, "electronic_dielectric_constant": 8.125, "hse06_gap_between_levels_at_gamma_ev": 0.881, "failures": [], "structure_from_the_learned_potential": {"cubic_cell_side_angstrom": 14.052, "positions_angstrom": {"As": [[6.576, 0.985, 6.443], [3.338, 1.529, 8.504], [3.321, 8.399, 5.186], [4.325, 13.297, 9.054], [8.025, 5.187, 6.691], [5.805, 9.665, 8.408], [9.789, 12.669, 8.621], [4.732, 10.368, 4.415], [7.538, 4.425, 4.298], [0.847, 6.27, 9.044], [10.191, 13.304, 0.816], [7.834, 8.258, 8.76], [5.921, 4.837, 14.032], [13.076, 0.775, 9.987]], "Ge": [[1.475, 9.67, 6.312], [1.027, 2.921, 5.222], [7.244, 6.566, 1.354], [0.385, 1.956, 0.371], [10.114, 1.45, 6.144], [8.226, 6.269, 11.663], [0.062, 10.031, 9.876], [2.832, 7.707, 9.217], [10.632, 0.721, 9.668], [10.61, 7.605, 13.162], [2.929, 13.635, 1.495], [13.472, 1.237, 7.608], [3.29, 10.219, 2.392], [5.098, 12.173, 0.145], [11.26, 10.888, 3.143], [1.458, 8.534, 12.264], [5.438, 12.895, 6.903], [12.504, 10.717, 6.717], [11.61, 0.815, 13.606], [12.969, 8.436, 0.835], [4.668, 3.898, 5.56], [11.826, 7.59, 4.844], [11.922, 4.556, 5.588], [8.844, 8.313, 3.816], [1.228, 3.143, 11.145], [7.012, 12.178, 11.019], [7.24, 1.439, 13.881]], "Se": [[13.286, 9.587, 2.887], [12.088, 0.069, 6.092], [6.571, 6.581, 9.987], [13.434, 8.449, 6.824], [4.878, 1.619, 4.834], [11.602, 6.487, 0.926], [12.956, 3.041, 10.742], [3.654, 12.222, 5.456], [2.443, 4.649, 9.841], [1.684, 0.814, 6.759], [11.963, 11.534, 8.903], [6.045, 4.055, 7.489], [2.318, 10.052, 8.596], [2.388, 8.098, 3.001], [9.737, 2.484, 8.249], [6.337, 0.192, 10.017], [5.178, 13.271, 2.26], [1.553, 11.827, 2.151], [3.475, 13.6, 13.223], [10.527, 10.736, 5.456], [1.747, 3.599, 13.389], [13.254, 5.668, 4.028], [7.297, 12.295, 13.393], [9.389, 10.028, 2.065], [5.418, 5.54, 4.043], [4.476, 6.865, 7.933], [13.804, 7.484, 10.831], [13.505, 3.616, 7.171], [1.742, 1.473, 2.296], [6.568, 8.367, 2.694], [5.976, 2.986, 1.426], [2.235, 1.063, 10.548], [9.926, 1.357, 11.869], [1.067, 7.556, 0.299], [7.38, 7.496, 6.502], [10.525, 3.047, 4.441], [8.868, 1.117, 1.595], [5.479, 10.445, 10.727], [8.439, 0.062, 5.188], [10.903, 6.247, 6.803], [13.867, 0.029, 13.15], [7.146, 11.292, 7.208], [11.738, 13.163, 2.651], [4.362, 9.929, 0.276], [0.353, 11.712, 5.719], [12.252, 2.715, 0.871], [10.53, 6.444, 11.101], [8.2, 7.968, 13.481], [9.219, 11.458, 10.603], [3.523, 7.769, 11.513], [7.887, 4.203, 12.795], [1.085, 10.814, 11.988], [9.019, 5.658, 2.754], [2.507, 4.659, 6.01], [11.899, 9.598, 13.088]]}}, "structure_relaxed_by_dft": {"cubic_cell_side_angstrom": 14.163, "positions_angstrom": {"As": [[6.507, 0.986, 6.51], [3.264, 1.571, 8.557], [3.674, 8.237, 5.269], [4.276, 13.43, 9.06], [8.167, 5.249, 6.703], [5.823, 9.814, 8.44], [9.91, 12.769, 8.642], [4.903, 10.296, 4.526], [7.657, 4.396, 4.335], [0.911, 6.328, 9.156], [10.254, 13.267, 0.841], [7.845, 8.36, 8.786], [6.115, 4.852, 14.111], [13.177, 0.768, 9.983]], "Ge": [[1.724, 9.858, 5.965], [1.106, 3.002, 5.271], [7.33, 6.602, 1.407], [0.319, 1.759, 0.392], [10.124, 1.527, 6.301], [8.288, 6.413, 11.714], [0.096, 10.147, 9.704], [2.866, 7.844, 9.26], [10.719, 0.709, 9.717], [10.679, 7.763, 13.289], [2.922, 13.614, 1.6], [13.528, 1.216, 7.601], [3.47, 10.137, 2.494], [5.159, 12.273, 0.206], [11.314, 10.938, 3.258], [1.393, 8.772, 12.272], [5.371, 12.991, 6.887], [12.666, 10.83, 6.712], [11.664, 0.639, 13.686], [13.074, 8.615, 0.869], [4.724, 3.931, 5.626], [11.982, 7.717, 4.961], [11.998, 4.645, 5.646], [8.99, 8.283, 3.87], [1.185, 3.129, 11.276], [7.005, 12.338, 11.023], [7.424, 1.465, 13.88]], "Se": [[13.367, 9.665, 2.979], [12.058, 0.028, 6.163], [6.552, 6.709, 10.038], [13.64, 8.604, 6.764], [4.802, 1.641, 4.913], [11.743, 6.619, 0.889], [13.043, 3.037, 10.743], [3.61, 12.146, 5.502], [2.451, 4.815, 10.247], [1.628, 0.776, 6.808], [12.05, 11.497, 8.984], [6.178, 4.082, 7.5], [2.359, 10.088, 8.5], [2.558, 8.02, 3.072], [9.703, 2.521, 8.459], [6.3, 0.224, 10.013], [5.204, 13.363, 2.34], [1.683, 11.721, 2.276], [3.445, 13.634, 13.426], [10.58, 10.735, 5.553], [1.709, 3.401, 13.564], [13.388, 5.735, 4.123], [7.308, 12.529, 13.412], [9.434, 10.091, 2.172], [5.517, 5.49, 4.037], [4.543, 6.932, 8.041], [13.901, 7.682, 10.804], [13.622, 3.611, 7.173], [1.564, 1.245, 2.39], [6.655, 8.323, 2.838], [6.2, 2.983, 1.381], [2.231, 1.075, 10.638], [10.011, 1.222, 11.957], [1.134, 7.971, 0.307], [7.429, 7.565, 6.532], [10.564, 3.14, 4.559], [8.954, 1.024, 1.552], [5.466, 10.591, 10.769], [8.382, 0.23, 5.229], [10.982, 6.307, 6.887], [13.915, 14.037, 13.217], [7.171, 11.503, 7.335], [11.8, 13.198, 2.679], [4.587, 9.982, 0.348], [0.042, 12.194, 5.697], [12.285, 2.543, 0.842], [10.6, 6.737, 11.157], [8.278, 8.064, 13.615], [9.231, 11.619, 10.634], [3.491, 8.005, 11.58], [8.192, 4.362, 12.997], [0.96, 11.022, 11.862], [9.117, 5.621, 2.756], [2.582, 4.647, 6.282], [11.928, 9.782, 13.286]]}}, "run_times": ["melt and quench on a learned NEP in LAMMPS, and an anneal on PET-MAD-S 1.6, 6 runs (96 to 104 atoms): 1,084 to 1,409 s each on 4 vCPUs (AMD EPYC).", "r²SCAN+rVV10 relaxation in VASP, 6 runs (96 to 104 atoms): 362 to 4,520 s each on 16 vCPUs (AMD EPYC).", "r²SCAN response to a field in VASP, 4 runs (96 to 104 atoms): 1,426 to 3,274 s each on 16 vCPUs (AMD EPYC, Intel Xeon).", "r²SCAN+rVV10 force constants in VASP, 4 runs (96 to 104 atoms): 487 to 794 s each on 16 vCPUs (AMD EPYC, Intel Xeon).", "r²SCAN+rVV10 elastic constants in VASP, 6 runs (96 to 104 atoms): 646 to 1,366 s each on 16 vCPUs (AMD EPYC).", "HSE06 levels in VASP, 4 runs (96 to 104 atoms): 152 to 299 s each on 16 vCPUs (AMD EPYC, Intel Xeon).", "r²SCAN optical spectrum in VASP, 4 runs (96 to 104 atoms): 411 to 977 s each on 16 vCPUs (AMD EPYC, Intel Xeon)."]}